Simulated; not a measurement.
{"formula": "C6H4BrHgNO2", "space_group": "C2/c", "property": "band gap under pressure", "method": {"name": "r²SCAN+rVV10, from cells of slightly less and more volume with the shape and atoms relaxed, at 0 K", "program": "dft", "known_error": "In our tests of r²SCAN on nine mostly stiff crystals without moments, the gap's dE/d ln V was on average 1.0 eV from the measured one and its dE/dP 7 meV per GPa, though a soft crystal's error per GPa can be many times that."}, "notes": ["Its molecules, chains or layers are only weakly bound to one another, so the modulus, and any slope per GPa, is rough.", "The slopes leave out spin–orbit coupling, which can change them.", "The remaining notes are on the crystal's structure and ground state.", "The gap in r²SCAN+rVV10 is typically 20 to 30% too narrow, by our tests."], "structure": {"cell": {"a": 14.211, "b": 7.088, "c": 14.969, "beta": 103.6}, "sites": [["N", "8f", 0.0866, 0.2293, 0.0769], ["H", "8f", 0.029, 0.1802, 0.6442], ["H", "8f", 0.0339, 0.3432, 0.183], ["H", "8f", 0.1307, 0.123, 0.9653], ["H", "8f", 0.1631, 0.3252, 0.5822], ["Hg", "8f", 0.2356, 0.177, 0.1681], ["C", "8f", 0.0185, 0.2166, 0.5722], ["C", "8f", 0.0164, 0.3057, 0.1106], ["C", "8f", 0.0704, 0.1852, 0.9875], ["C", "8f", 0.0747, 0.342, 0.4453], ["C", "8f", 0.0924, 0.2958, 0.5382], ["C", "8f", 0.1487, 0.4449, 0.4076], ["O", "8f", 0.1289, 0.4807, 0.322], ["O", "8f", 0.2244, 0.4992, 0.4628], ["Br", "8f", 0.1635, 0.0066, 0.7969]], "relaxed_in": "r²SCAN+rVV10", "starting_structure": "a measured one from the Crystallography Open Database"}, "values": {"gap_slope_with_pressure_meV_per_GPa": 73.0, "gap_slope_with_log_volume_eV": -1.06, "least_direct_gap_slope_with_log_volume_eV": -1.26, "hydrostatic_bulk_modulus_GPa": 14.6}, "ground_state": {"method": "r²SCAN+rVV10", "program": "dft", "energy_above_hull_meV_per_atom": 246, "band_gap_eV": 2.98, "band_gap_with_spin_orbit_eV": 2.96, "magnetic_order": "none"}, "notes_on_the_results": {"notes": ["With 2% less and more volume (steps of 0.02 in ln V), and the shape and atoms relaxed, the pressure changes by +0.31 and −0.28 GPa, which is a bulk modulus of 14.6 GPa. Each 1% of volume changes a by 0.02%, b by 0.29% and c by 0.76%, and the angles too.", "The r²SCAN+rVV10 gap changes by +23 meV when squeezed and by −20 meV when stretched, so dE/d ln V is −1.06 eV and dE/dP is 73.0 meV per GPa.", "The least direct gap changes by +26 meV when squeezed and by −25 meV when stretched, so its dE/d ln V is −1.26 eV and its dE/dP is 86.6 meV per GPa."]}, "run_times": {"this_property": ["r²SCAN+rVV10 relaxation in a fixed cell, 9 runs (60 atoms, 64 k-points): from 44 s (5 steps) to 4.2 min (8 steps) on 16 vCPUs, summing to 16 min.", "r²SCAN+rVV10 single point with band energies, 3 runs (60 atoms, 15 k-points): from 16 s to 49 s (both of those: bands at 31 k-points) on 16 vCPUs, summing to 1.8 min.", "Together these used 4.7 vCPU-hours."]}}